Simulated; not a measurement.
{"formula": "ZnSiP2", "space_group": "I-42d", "property": "relaxed structure and ground state", "method": {"name": "SCAN", "program": "VASP 6.6.1", "in_general": "The crystal is relaxed with density functional theory in VASP, a plane-wave PAW code, using SCAN, a meta-GGA functional, with spin. DFT starts from a learned potential's guess (PET-MAD or PET-OMat) where that lies near the starting structure, and from the starting structure too where the guess goes far. A few collinear magnetic orders are tried wherever a moment survives, and the relaxation keeps the starting symmetry unless such an order lowers it. All this is at 0 K, for perfectly ordered crystals, without zero-point energy, spin–orbit coupling, a Hubbard U or long-range dispersion forces. VASP gives the energies, forces and stresses, and our own optimiser moves the atoms and the cell, with the stress corrected for the finite cutoff."}, "structure": {"cell": {"a": 5.36, "c": 10.44}, "sites": [["Zn", "4a", 0, 0, 0], ["Si", "4b", 0, 0, 0.5], ["P", "8d", 0.2664, 0.25, 0.125]], "relaxed_in": "SCAN", "starting_structure": "a calculated one from the Open Quantum Materials Database", "before_relaxation": {"space_group": "I-42d", "cell": {"a": 5.412, "c": 10.493}, "sites": [["Zn", "4a", 0, 0, 0], ["Si", "4b", 0, 0, 0.5], ["P", "8d", 0.2675, 0.25, 0.125]]}}, "values": {"volume_Å3_per_atom": 18.75, "density_g_per_cm3": 3.44, "formation_energy_eV_per_atom": -0.387, "band_gap_eV": 1.55, "least_direct_gap_eV": 1.55, "magnetic_order": "none"}, "notes_on_the_results": {"notes": ["Relaxed ZnSiP₂: space group I-42d, 8 atoms in the primitive cell, 18.75 Å³ per atom, 3.44 g/cm³", "Neighbours: Zn has 4 P at 2.35 Å [ZnP₄ tetrahedron]. Si has 4 P at 2.25 Å [SiP₄ tetrahedron]. P has 2 Si at 2.25 Å and 2 Zn at 2.35 Å. The shortest Zn–Zn distance is 3.74 Å, Zn–Si 3.74 Å and Si–Si 3.74 Å.", "Formation energy: −0.387 eV per atom, from hcp Zn (space group P6_3/mmc), Si (space group Fd-3m) and black P (space group Cmce; measured enthalpies start from red P or else from white P, which lies higher).", "Magnetism: no moments survive from a start with parallel spins.", "Band gap (SCAN): 1.55 eV, direct, at Γ."]}, "run_times": {"this_calculation": ["VASP, SCAN single point, 2 runs (8 atoms): 95 s (32 k-points, spin-polarised, light settings) and 1.8 min (147 k-points) on 4 vCPUs (Intel Xeon).", "The learned potential PET-OMat, finite-difference Hessian to precondition DFT's relaxation (8 atoms): 11 s on 4 vCPUs (AMD EPYC).", "VASP, SCAN relaxation (8 atoms, 32 k-points, 3 steps): 2.4 min on 16 vCPUs (Intel Xeon).", "VASP, SCAN single point with band energies (8 atoms, 75 k-points, bands at 72 k-points): 3.1 min on 16 vCPUs (AMD EPYC).", "Together these used 1.7 vCPU-hours."]}}